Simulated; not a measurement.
{"formula": "BiAs3S6", "space_group": "P2_1/m", "property": "refractive index and optical absorption", "method": {"name": "r²SCAN+rVV10 by independent particles, moved to HSE06's gap, without excitons, local fields, phonons or spin–orbit coupling", "program": "dft", "known_error": "In our tests on 54 crystals with direct gaps over 1.2 eV, it missed the refractive index measured below the gap by 3% on average, while Abbe numbers were about a quarter too high, and absorption near the edge was often only half the measured."}, "notes": ["Local fields would lower the index and the absorption most for light polarised perpendicular to its chains. If p, d or f levels of Bi form a band edge, spin–orbit coupling mixes them, which can brighten a weak or forbidden transition, though not one that parity forbids, and can shrink the spread between polarisations.", "The onsets share the error of HSE06's gap. In our tests on 150 semiconductors to which it gave 1 to 4 eV, HSE06 missed the measured gap by 0.3 eV on average, and was up to about 1 eV too narrow in ionic ones.", "Coordinates of k are in the reciprocal axes of the conventional cell."], "caution": "Some of these results are doubtful; see the notes after them.", "structure": {"cell": {"a": 11.305, "b": 3.684, "c": 11.521, "beta": 108.84}, "sites": [["Bi", "2e", 0.1751, 0.25, 0.0098], ["As", "2e", 0.3634, 0.25, 0.4468], ["As", "2e", 0.6052, 0.25, 0.1347], ["As", "2e", 0.9177, 0.25, 0.6611], ["S", "2e", 0.1402, 0.25, 0.4805], ["S", "2e", 0.2471, 0.25, 0.8016], ["S", "2e", 0.5612, 0.25, 0.4012], ["S", "2e", 0.603, 0.25, 0.9392], ["S", "2e", 0.7458, 0.25, 0.7227], ["S", "2e", 0.9775, 0.25, 0.1246]], "relaxed_in": "r²SCAN+rVV10", "starting_structure": "a calculated one from the Alexandria database"}, "values": {"refractive_index_at_long_wavelengths": 3.5, "electronic_permittivity": 12.3, "refractive_index_at_589_nm": 4.48, "refractive_index_at_589_nm_by_polarisation": {"at 17° from c": 3.63, "at 36° from a": 4.52, "along b": 5.17}, "birefringence_at_long_wavelengths": 0.603, "birefringence_at_589_nm": 1.547, "abbe_number": null, "onset_of_direct_absorption_at_1_per_μm_eV": 1.69, "onset_above_band_gap_eV": 0.29, "onset_of_direct_absorption_at_10_per_μm_eV": 2.15, "direct_absorption_at_589_nm_per_μm": 8.5, "efficiency_of_an_ideal_solar_cell_0.5_μm_thick_by_direct_absorption_percent": 24.4}, "ground_state": {"method": "r²SCAN+rVV10", "program": "dft", "energy_above_hull_meV_per_atom": 59, "magnetic_order": "none"}, "notes_on_the_results": {"notes": ["Every transition is moved up by 0.42 eV, which makes the least direct gap 1.53 eV, as in HSE06. The band gap in HSE06 is 1.41 eV, and without phonons nothing is absorbed between the two.", "The transition across r²SCAN+rVV10's least direct gap, at the zone-boundary point k = (0, 0, 0.5), is weak: its Kane energy 2|p|²/m is 0.58 eV, as a mean over polarisations. The first transition at that point whose mean Kane energy is 1 eV or more lies 0.47 eV higher.", "Some polarisation reaches 1 per μm at 1.55 eV, and at 1.92 eV all of them do, a spread of 0.37 eV. The first polarisation lies at 8° from a and the last along b, 90° apart.", "Up to 9 eV, the mean ε₂, smoothed, has a peak of 22 at 3.7 eV.", "Light of 589 nm lies above the direct gap, so the index there is the real part of a complex one, which we haven't tested and which can change fast with the wavelength. The mean index rises by 0.2046 from 656 to 486 nm, for an Abbe number of 17.0, which doesn't count, since the crystal absorbs at or near those wavelengths.", "Sunlight (AM1.5G) offers 32.6 mA/cm² above the band gap of 1.41 eV, of which a film 500 nm thick on a mirror, with no reflection at its front, absorbs 24.1 by direct transitions. With only the radiative loss of a perfect absorber with that gap, a film's efficiency would be 24.4%.", "Spin–orbit coupling, which is left out, narrows the least direct gap by 0.10 eV, and may move the onsets by as much.", "The remaining notes are on the crystal's structure and ground state.", "Spin–orbit coupling narrows the gap in r²SCAN+rVV10 little, if at all. In our tests on such compounds of Pb, Bi or Po, that gap was typically 20 to 30% narrower than HSE06's, which may itself be too wide."]}, "run_times": {"this_property": ["HSE06 single point with band energies (20 atoms, 32 k-points, bands at 2 k-points): 33 s on 32 vCPUs (AMD EPYC).", "r²SCAN+rVV10 single point with independent-particle optics, 2 runs (20 atoms, 48 k-points): 15 s (1 k-point for the optics, 29 empty bands) and 5.1 min (85 empty bands) on 16 vCPUs (AMD EPYC).", "Together these used 1.7 vCPU-hours."]}}